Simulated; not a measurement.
{"formula": "Mn3Ni12Sn", "space_group": "P4/mmm", "property": "plasma frequency and Fermi velocity", "method": {"name": "r²SCAN", "program": "The DFT code and BoltzTraP2 26.3.1", "known_error": "In our tests on 28 metals, its plasma frequencies missed the measured ones by 13% in the median and were mostly too high, most of all in the magnets Fe and FeSn, at 1.7 and 2.6 times the measured."}, "notes": ["BoltzTraP2 interpolated the bands from 1805 irreducible k-points. The sums over the Fermi surface are at 300 K, without spin–orbit coupling. The plasma frequency is Drude's, unscreened. All electrons are taken to have one mean free path λ, which isn't calculated. Correlations that make electrons heavier are left out.", "These are the figures of the magnetic order that is given, and can change much with that order.", "The remaining notes are on the crystal's structure and ground state.", "r²SCAN can give a metal moments that are too large, or that the real one lacks, and can choose the wrong order."], "caution": "The crystal's structure or ground state is in some doubt; see the notes after the results.", "structure": {"cell": {"a": 3.6, "c": 14.261}, "sites": [["Mn", "1a", 0, 0, 0], ["Mn", "2g", 0, 0, 0.2441], ["Ni", "1c", 0.5, 0.5, 0], ["Ni", "1d", 0.5, 0.5, 0.5], ["Ni", "2h", 0.5, 0.5, 0.2457], ["Ni", "4i", 0, 0.5, 0.1223], ["Ni", "4i", 0, 0.5, 0.3666], ["Sn", "1b", 0, 0, 0.5]], "relaxed_in": "r²SCAN", "starting_structure": "a calculated one from the Alexandria database"}, "values": {"plasma_frequency_eV": 4.37, "rms_fermi_velocity_1e5_m_per_s": 3.93, "resistivity_times_mean_free_path_1e-16_ohm_m2": 12.3, "lowest_plasma_frequency_eV": 4.04, "highest_plasma_frequency_eV": 4.53, "resistivity_times_mean_free_path_along_best_axis_1e-16_ohm_m2": 10.9, "resistivity_times_mean_free_path_along_worst_axis_1e-16_ohm_m2": 16.3, "spin_polarisation_of_current_percent": 62}, "ground_state": {"method": "r²SCAN", "program": "dft", "energy_above_hull_meV_per_atom": 12, "magnetic_order": "ferromagnetic", "kind_of_order_is_decided_in_this_method": false}, "notes_on_the_results": {"notes": ["The plasma frequency is 4.53 eV in the ab plane and 4.04 along c, with a root mean square of 4.37.", "The resistivity times λ is 10.9 × 10⁻¹⁶ Ω m² in the ab plane and 16.3 along c, with a harmonic mean of 12.3.", "The mean plasma frequency is 3.94 eV for the majority spin and 1.90 eV for the minority spin, which add in squares. In these sums the two spins have 0.19 and 0.36 states per eV and atom, with root-mean-square velocities of 6.03 and 2.11 × 10⁵ m/s. With one relaxation time, the current's spin polarisation is 62%, in favour of the majority spin.", "The remaining notes are on the crystal's structure and ground state.", "The magnetic order is undecided, since the lowest states are too close to rank with confidence."]}, "run_times": {"this_property": ["r²SCAN single point with band energies, 22 runs (16 atoms, 1,352 k-points, spin-polarised): from 59 s (bands at 258 k-points) to 3.0 min (bands at 245 k-points) on 16 vCPUs (Intel Xeon), summing to 32 min.", "BoltzTraP2, band interpolation and Boltzmann transport, 5 runs (16 atoms, 26 bands): from 7 s (56 irreducible k-points) to 33 s (1,805 irreducible k-points) on 4 vCPUs (AMD EPYC), summing to 80 s.", "Together these used 8.5 vCPU-hours."]}}